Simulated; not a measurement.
{"formula": "C14H20MnN2O14", "space_group": "P-1", "property": "relaxed structure and formation energy", "method": {"name": "r²SCAN+U+rVV10 (U = 1.7 eV on Mn)", "program": "dft", "known_error": "On molecular and organic crystals with hydrogen in our tests, none with a Hubbard U, it put 14 formation energies 0.1 eV per atom below their measured enthalpies, and made volumes 5% too small, on average. Its competing phases and elements may have used any of our builds. Put on one zero, their energies agreed within 0.13 meV per atom in nine of ten, but about one magnetic run in fifty ended in another state."}, "notes": ["The hull is built from a list of measured and predicted phases of these elements, in the same method. Most of those were relaxed by a learned potential and then loosely by DFT, which in a few left the potential's cell as it was.", "The energies of the metals with a U, and of O₂, F₂ and Cl₂, each have a shift that is fitted to measured formation enthalpies.", "The formation energy leaves out zero-point energy, which matters with so much hydrogen.", "An organic compound can lie far above the hull and still keep, since its bonds change only over high barriers.", "The groups are judged by their atoms' distances, and leave out bonds to metals.", "A label such as H1 counts that element's sites, in the structure's order.", "The formation energy is relative to N₂ molecules, H₂ molecules, Mn's fitted energy, graphite and O₂'s fitted energy.", "Our list of phases has no other structure of this formula, so none was compared.", "In our tests on oxides of divalent Mn or Ni, the gap in r²SCAN with a U was mostly too narrow, by up to 1.8 eV.", "r²SCAN+U+rVV10 can choose the wrong magnetic order, or give one to a crystal that really has none."], "caution": "Some of these results are doubtful; see the notes after them.", "values": {"formation_energy_eV_per_atom": -0.622, "energy_above_hull_meV_per_atom": 263, "band_gap_eV": 1.33, "gap_is_direct": false, "least_direct_gap_eV": 1.35, "density_g_per_cm3": 1.76, "volume_Å3_per_atom": 9.14, "magnetic_order": "ferromagnetic", "kind_of_order_is_decided_in_this_method": false, "net_moment_μB_per_formula_unit": 5.0, "covalent_groups_of_non_metals_per_formula_unit": {"C7H4NO4": 2, "H2O": 6}, "dimensions_of_bonding": 0, "is_polar": false, "nearest_neighbours_Å": {"H–O": 0.97, "H–C": 1.08, "N–O": 1.22, "C–O": 1.25, "C–C": 1.38, "Mn–O": 2.17}, "neighbours": {"N": "2 O at 1.22 and 1.24 Å (123° apart) and 1 C at 1.45 Å", "H1 and H6": "1 O at 0.97 to 0.98 Å, facing 1 O at 1.76 to 1.86 Å (O–H···O 167 to 169°)", "H2, H5 and H10": "1 O at 0.99 to 1.00 Å, facing 1 O at 1.64 to 1.67 Å (O–H···O 166 to 173°)", "H3, H4, H7 and H8": "1 C at 1.08 Å", "H9": "1 O at 0.97 Å, facing 1 O at 2.13 Å (O–H···O 129°)", "Mn": "6 O (2 at 2.17, 2 at 2.19 and 2 at 2.20 Å) [MnO₆ octahedron, angles 83 to 97°]", "C1": "2 O at 1.25 and 1.28 Å (125° apart) and 1 C at 1.51 Å", "C2, C3, C6 and C7": "1 H at 1.08 Å and 2 C at 1.38 to 1.40 Å (C–C–C 118 to 121°)", "C4": "3 C (2 at 1.40 and 1 at 1.51 Å)", "C5": "2 C at 1.39 Å and 1 N at 1.45 Å", "O1": "1 C at 1.25 Å", "O2 and O6": "1 N at 1.22 to 1.24 Å", "O3 and O5": "2 H at 0.97 to 1.00 Å (106 to 108° apart) and 1 Mn at 2.17 to 2.20 Å", "O4": "1 C at 1.28 Å and 1 Mn at 2.19 Å (C–O–Mn 129°)", "O7": "2 H at 0.97 and 0.99 Å (104° apart)"}, "lowest_mixture_of_other_formulas": [{"formula": "NH4HCO3", "space_group": "Pccn", "share_of_atoms": 0.392, "formation_energy_eV_per_atom": -0.981, "structure_is_from": "the Materials Project"}, {"formula": "H2O", "space_group": "R-3", "share_of_atoms": 0.294, "formation_energy_eV_per_atom": -1.085, "structure_is_from": "the Materials Project"}, {"formula": "C", "share_of_atoms": 0.216}, {"formula": "MnCO3", "space_group": "R-3c", "share_of_atoms": 0.098, "formation_energy_eV_per_atom": -1.842, "structure_is_from": "the Materials Project"}], "energy_above_that_mixture_meV_per_atom": 263}, "structure": {"cell": {"a": 7.229, "b": 7.186, "c": 10.471, "alpha": 90.79, "beta": 92.1, "gamma": 120.85}, "sites": [["N", "2i", 0.2196, 0.6873, 0.3038], ["H", "2i", 0.0824, 0.3105, 0.8261], ["H", "2i", 0.139, 0.8677, 0.8185], ["H", "2i", 0.1361, 0.2087, 0.5323], ["H", "2i", 0.1583, 0.7168, 0.5509], ["H", "2i", 0.2619, 0.4448, 0.9334], ["H", "2i", 0.2764, 0.8335, 0.9298], ["H", "2i", 0.392, 0.2646, 0.7147], ["H", "2i", 0.4168, 0.7788, 0.7304], ["H", "2i", 0.4959, 0.77, 0.047], ["H", "2i", 0.4472, 0.2328, 0.0935], ["Mn", "1a", 0, 0, 0], ["C", "2i", 0.1842, 0.1792, 0.2821], ["C", "2i", 0.2904, 0.2253, 0.5153], ["C", "2i", 0.3115, 0.7311, 0.5335], ["C", "2i", 0.3438, 0.2137, 0.3897], ["C", "2i", 0.3695, 0.7194, 0.4099], ["C", "2i", 0.433, 0.2581, 0.6169], ["C", "2i", 0.4577, 0.7661, 0.6336], ["O", "2i", 0.0275, 0.1986, 0.3077], ["O", "2i", 0.05, 0.6804, 0.3279], ["O", "2i", 0.1665, 0.2968, 0.8962], ["O", "2i", 0.2184, 0.1303, 0.1712], ["O", "2i", 0.2212, 0.9268, 0.9022], ["O", "2i", 0.2658, 0.6695, 0.195], ["O", "2i", 0.43, 0.7111, 0.9626]], "relaxed_in": "r²SCAN+U+rVV10 (U = 1.7 eV on Mn)", "before_relaxation": {"source": "a measured one from the Crystallography Open Database", "space_group": "P-1", "cell": {"a": 7.33, "b": 7.388, "c": 10.647, "alpha": 92.71, "beta": 91.98, "gamma": 119.1}, "sites": [["N", "2i", 0.2254, 0.6906, 0.3152], ["H", "2i", 0.069, 0.287, 0.8478], ["H", "2i", 0.161, 0.888, 0.8298], ["H", "2i", 0.163, 0.2143, 0.5204], ["H", "2i", 0.19, 0.7247, 0.5564], ["H", "2i", 0.21, 0.402, 0.936], ["H", "2i", 0.256, 0.85, 0.926], ["H", "2i", 0.4008, 0.2688, 0.6878], ["H", "2i", 0.4314, 0.7841, 0.7233], ["H", "2i", 0.456, 0.734, 0.0341], ["H", "2i", 0.481, 0.261, 0.0761], ["Mn", "1a", 0, 0, 0], ["C", "2i", 0.1841, 0.1753, 0.275], ["C", "2i", 0.2924, 0.2264, 0.505], ["C", "2i", 0.3199, 0.7374, 0.5418], ["C", "2i", 0.3432, 0.2114, 0.3816], ["C", "2i", 0.3762, 0.7226, 0.4213], ["C", "2i", 0.4338, 0.2592, 0.6051], ["C", "2i", 0.4644, 0.772, 0.6408], ["O", "2i", 0.0265, 0.1846, 0.3025], ["O", "2i", 0.0603, 0.6821, 0.3376], ["O", "2i", 0.1353, 0.2881, 0.9052], ["O", "2i", 0.2222, 0.1364, 0.1643], ["O", "2i", 0.2233, 0.9352, 0.9026], ["O", "2i", 0.2731, 0.6752, 0.2087], ["O", "2i", 0.4164, 0.6951, 0.9641]]}}, "measured": ["Measured at 295 K: a = 7.330 Å, b = 7.388 Å, c = 10.647 Å, α = 92.71°, β = 91.98° and γ = 119.10° (Kristiansson, Zeitschrift für Kristallographie - New Crystal Structures 216, 86, 2001; COD 8100845). The relaxed volume is 7.1% smaller. In the measured cell, the relaxed fractional coordinates put every atom but H within 0.24 Å of its measured place, and every H within 0.37 Å. A measured place of H is often rough, above all where it was found with X-rays, which hardly see H and put it too near the atom that it is bonded to."], "notes_on_the_results": {"notes": ["DFT reaches this structure both by itself and after a learned potential has taken the relaxation's first steps. No distortion of lower symmetry was looked for, except any that an order of spins or orbitals brings, so the crystal may be unstable against one.", "Its volume ends 7% smaller than in the measured structure from which it began. The calculation leaves out thermal and zero-point expansion.", "The strongest bonds, judged by their lengths, form separate MnC₁₄O₁₂N₂H₁₆ and H₂O groups, and the shortest contact between those is H–O at 1.67 Å. Between atoms other than H it is O–O at 2.65 Å.", "The magnetic order is undecided, since the lowest states are too close to rank with confidence. The spins lie 7.1 Å or more apart and hardly couple, so they would be paramagnetic at all but the lowest temperatures.", "Occupations of the d shells' natural orbitals, out of 1 for each spin, with U = 1.7 eV on Mn: Mn, majority 1.00 × 3, 0.99 × 2 and minority 0.08 × 2, 0.02, 0.01 × 2.", "The band gap is indirect, from the zone-boundary point k = (0.5, −0.5, 0) to the zone-boundary point k = (0.5, 0, −0.5). Both edges of the gap belong to the majority spin. The least direct gap within one spin lies at a point near k = (−0.26, 0.37, 0.08). Here k is in the reciprocal axes of the conventional cell."]}, "run_times": {"relaxation_and_ground_state": ["The learned potential PET-OMat, first guess at the structure, which DFT may not use (51 atoms): 35 s on 4 vCPUs (AMD EPYC).", "r²SCAN+U+rVV10 single point, 15 runs (spin-polarised): from 9 s (51 atoms, 32 k-points, light settings) to 28 s (102 atoms, 16 k-points, light settings) on 16 vCPUs (AMD EPYC), summing to 4.2 min.", "r²SCAN+U+rVV10 relaxation, 6 runs (spin-polarised): from 33 s (51 atoms, 18 k-points, 10 steps) to 93 s (102 atoms, 54 k-points, 2 steps) on 16 vCPUs (AMD EPYC), summing to 5.8 min.", "r²SCAN+U+rVV10 single point with band energies, 2 runs (51 atoms, 108 k-points, spin-polarised): 58 s (bands at 62 k-points) and 61 s (bands at 89 k-points) on 16 vCPUs (AMD EPYC).", "Together these used 3.2 vCPU-hours."]}}